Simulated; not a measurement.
{"formula": "LaYTe3", "space_group": "Pnma", "property": "Bader charges", "method": {"name": "r²SCAN+rVV10, with Bader's analysis of the density", "program": "our DFT code", "known_error": "In our tests on over 100 crystals, our DFT code's and VASP's mean charges of an element differed by 0.01 e in the median, and by about 0.3 e at most, in perchlorates, where our DFT code's match a calculation with all the electrons."}, "notes": ["Sites are numbered by element in the order of the structure's list, and are given only where an element's atoms differ by 0.05 e or more.", "A Bader charge is not an oxidation state: in a salt it's usually smaller, and in an alloy it also counts how the atoms share the space.", "Our own script averages the atoms' charges, and gives any maximum of the density on a bond between two like atoms of a non-metal or metalloid to those atoms.", "The values leave out spin–orbit coupling.", "The remaining notes are on the crystal's structure and ground state.", "The ground state's band edges weren't searched for again with spin–orbit coupling, so its gap with that may be too wide. The ground state's two gaps alone don't show whether spin–orbit coupling has inverted the bands.", "With spin–orbit coupling a gap in r²SCAN+rVV10 is usually too narrow, unless the bands are inverted, so it needn't be nearer the real one than the gap without."], "caution": "The crystal's structure or ground state is in some doubt; see the notes after the results.", "structure": {"cell": {"a": 8.329, "b": 4.468, "c": 17.346}, "sites": [["La", "4c", 0.1356, 0.25, 0.1998], ["Y", "4c", 0.2711, 0.25, 0.9575], ["Te", "4c", 0.0066, 0.25, 0.3947], ["Te", "4c", 0.1555, 0.25, 0.7848], ["Te", "4c", 0.378, 0.25, 0.5614]], "relaxed_in": "r²SCAN+rVV10", "starting_structure": "a calculated one from the Alexandria database"}, "values": {"mean_charges_e": {"La": 1.71, "Y": 1.85, "Te": -1.19}, "charges_of_unlike_sites_e": {"Te1": -1.21, "Te2": -1.16, "Te3": -1.19}, "mean_basin_volumes_Å3": {"La": 22.9, "Y": 16.7, "Te": 40.6}}, "ground_state": {"method": "r²SCAN+rVV10", "program": "our DFT code", "energy_above_hull_meV_per_atom": 12, "magnetic_order": "none"}, "notes_on_the_results": {"notes": ["The remaining notes are on the crystal's structure and ground state.", "Another structure of this formula, one from Alexandria in space group Cmcm, lies 7 meV per atom below the crystal.", "In r²SCAN+rVV10, a gap as narrow as this crystal's is often half the real one, or less."]}, "run_times": {"this_property": ["Our DFT code, r²SCAN+rVV10 single point with Bader charges (20 atoms, 72 k-points): 28 s on 16 vCPUs (AMD EPYC)."]}}